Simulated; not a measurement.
{"formula": "ScCr2VO6", "space_group": "R3", "property": "lattice thermal conductivity", "of": {"temperature_K": 600}, "method": {"name": "the phonons' Boltzmann equation with three-phonon, four-phonon and isotope scattering but none by spins, and wave-like tunnelling between branches, on forces from r²SCAN+U", "program": "The DFT code, phono3py 4.13 and FourPhonon 1.3, with our own scripts for the force constants", "known_error": "In our test of r²SCAN near 300 K on 44 crystals that are bonded in three dimensions, it lay typically 13% above single crystals' measured values and 50% above polycrystals', and one in ten was off by a factor of 2. None of those was a metal or a magnet, or held hydrogen."}, "notes": ["The crystal is taken as perfectly ordered, and any mixing of its elements on one kind of site, as in a solid solution, would usually lower the conductivity, and greatly if their masses differ widely.", "The conductivity is a mean over directions, for the perfect lattice as it is at 0 K, whether or not that survives to this temperature.", "The force constants were fitted to the forces in 142 randomly displaced supercells, with Born charges found by perturbation theory with PBEsol+U, on the crystal as relaxed in that, with a U of 2.8 eV on Cr and 2.4 eV on V.", "The forces are those of the ferrimagnetic state that was calculated, at 0 K. Heat that the spins carry is left out, and so is their scattering of phonons. That scattering would lower the lattice's part, above all where the spins are disordered. In our test at 300 K, MnF₂, MnO and MnTe, and NiO and Fe₂O₃ with a U, came out at 0.7 to 1.4 times their measured conductivities, but Cr₂O₃ at 3.4 times.", "The strongest bonds set the cubic forces' share, which says little of a loosely held atom.", "The carriers' medians are weighted by the heat that each mode carries, and that of the free path needn't be the product of the other two. These medians follow whichever modes still carry the heat, so more scattering can raise them.", "Branches are counted from the lowest at each wavevector.", "The phonons' mesh has 1,089 wavevectors, and a listed mode's share of the heat is that of all its equivalent wavevectors together. The modes nearest Γ also stand for the longer waves that the mesh misses, so their shares, and those of the lowest frequencies, depend on the mesh.", "Tunnelling between branches is in the conductivity, and is left out of the shares of the heat and of the medians.", "An element's sites are numbered in the order in which the structure lists them.", "The heat capacity and the diffusivity too are the vibrations' alone.", "Wavevectors q are in the reciprocal axes of the conventional cell.", "The remaining notes are on the crystal's structure and ground state.", "In our tests on oxides, the gap in r²SCAN with a U missed measured ones by 0.5 eV on average, and was about as often too wide as too narrow.", "r²SCAN+U can choose the wrong magnetic order, or give one to a crystal that really has none."], "structure": {"cell": {"a": 5.085, "c": 13.76}, "sites": [["Sc", "3a", 0, 0, 0], ["Cr", "3a", 0, 0, 0.2044], ["Cr", "3a", 0, 0, 0.7087], ["V", "3a", 0, 0, 0.5074], ["O", "9b", 0.031, 0.353, 0.7785], ["O", "9b", 0.0475, 0.6888, 0.2761]], "relaxed_in": "r²SCAN+U (U = 1 eV on Cr and 1 eV on V)", "starting_structure": "a calculated one from the Alexandria database"}, "values": {"conductivity_W_per_m_K": 8.6, "conductivity_by_axis_W_per_m_K": {"a": 8.6, "b": 8.6, "c": 8.5}, "isotopically_pure_conductivity_W_per_m_K": 8.6, "conductivity_in_100_nm_grains_W_per_m_K": 6.3, "frequency_below_which_heat_is_carried_in_100_nm_grains_cm-1": {"50%": 128, "90%": 283}, "percent_of_heat_by_the_lowest_three_branches_in_100_nm_grains": 74, "lattice_thermal_diffusivity_mm2_per_s": 2.3, "isochoric_heat_capacity_MJ_per_m3_K": 3.71, "heat_carriers": {"median_free_path_nm": 23, "median_speed_km_per_s": 4.2, "median_lifetime_ps": 4.6, "percent_of_heat_capacity_that_carries_half_the_heat": 0.86}, "frequency_below_which_heat_is_carried_cm-1": {"50%": 102, "90%": 262}, "percent_of_heat_by_frequency_cm-1": {"0 to 50": 14, "50 to 100": 34, "100 to 150": 23, "150 to 200": 13, "200 to 250": 4, "250 to 300": 6, "300 to 350": 2, "over 350": 4}, "percent_of_heat_by_branch": {"1": 32, "2": 21, "3": 28, "4": 3, "5": 1, "6": 2, "7 to 30": 12}, "modes_that_carry_the_most_heat": [{"branch": 3, "at": "q = (1/11, 0, 0)", "equivalent_wavevectors": 6, "frequency_cm-1": 60, "speed_km_per_s": 8.6, "lifetime_ps": 22, "percent_of_heat": 7.5}, {"branch": 1, "at": "q = (1/11, 0, 0)", "equivalent_wavevectors": 6, "frequency_cm-1": 31, "speed_km_per_s": 4.5, "lifetime_ps": 42, "percent_of_heat": 3.9}, {"branch": 1, "at": "q = (1/11, 0, 1/3)", "equivalent_wavevectors": 6, "frequency_cm-1": 46, "speed_km_per_s": 4.2, "lifetime_ps": 38, "percent_of_heat": 3.1}, {"branch": 3, "at": "q = (0, 0, 1/3)", "equivalent_wavevectors": 2, "frequency_cm-1": 64, "speed_km_per_s": 7.7, "lifetime_ps": 24, "percent_of_heat": 3.0}, {"branch": 1, "at": "q = (0, 1/11, 1/3)", "equivalent_wavevectors": 6, "frequency_cm-1": 46, "speed_km_per_s": 4.3, "lifetime_ps": 26, "percent_of_heat": 2.2}, {"branch": 3, "at": "q = (1/11, 0, 1/3)", "equivalent_wavevectors": 6, "frequency_cm-1": 88, "speed_km_per_s": 8.1, "lifetime_ps": 7.1, "percent_of_heat": 2.1}, {"branch": 2, "at": "q = (1/11, 0, 0)", "equivalent_wavevectors": 6, "frequency_cm-1": 33, "speed_km_per_s": 4.7, "lifetime_ps": 20, "percent_of_heat": 2.0}, {"branch": 3, "at": "q = (1/11, 1/11, 0)", "equivalent_wavevectors": 6, "frequency_cm-1": 103, "speed_km_per_s": 8.4, "lifetime_ps": 7.6, "percent_of_heat": 1.9}], "heat_capacity_weighted_anharmonic_linewidth_percent_of_frequency": 2.2, "cubic_forces_at_classical_thermal_displacements_percent_of_harmonic": 20, "four_phonon_percent_of_heat_carrying_phonons_scattering": 5, "tunnelling_percent_of_conductivity": 7}, "ground_state": {"method": "r²SCAN+U", "program": "dft", "energy_above_hull_meV_per_atom": 32, "magnetic_order": "ferrimagnetic"}, "notes_on_the_results": {"notes": ["The conductivity would be 5% higher without four-phonon scattering, and unchanged in the relaxation-time approximation.", "Our own correction for the longest sound waves, which phono3py's mesh samples poorly, gives 12% of the conductivity.", "The grains' walls are taken to scatter every phonon. The conductivity in grains includes 0.62 W/(m K) of tunnelling, which was calculated again with the walls' scattering added to the modes' widths.", "Tunnelling isn't calculated again for the mean values without four-phonon scattering and with one isotope of each element, but is held at 0.61 W/(m K).", "By the fitted force constants, the lowest optical mode at Γ is 229 cm⁻¹, moving the atoms mostly along c, with 43% of its kinetic energy on Sc, 35% on Cr (21% on Cr2 and 14% on Cr1) and 19% on V; and the lowest mode of the waves that double the cell, at q = (0, 1/2, 1), is 142 cm⁻¹, with 31% of its kinetic energy on Cr (18% on Cr1 and 12% on Cr2), 28% on O (15% on O1 and 13% on O2), 23% on Sc and 18% on V. A mode can be low because its atoms are heavy, so these shares needn't show which atom is held most loosely.", "A separate calculation of its harmonic spectrum, by frozen waves, found no imaginary mode at its own wavevectors."]}, "run_times": {"this_property": ["Drawing of randomly displaced supercells: 1 s on 4 vCPUs (AMD EPYC).", "r²SCAN+U single point, 146 runs (spin-polarised): from 17 s (40 atoms, 12 k-points) to 1.9 min (50 atoms, 50 k-points) on 16 vCPUs (AMD EPYC), summing to 73 min.", "PBEsol+U single point, 5 runs (10 atoms, spin-polarised): from 7 s (4×4×4 k-mesh, light settings) to 25 s (432 k-points) on 4 vCPUs (AMD EPYC), summing to 58 s.", "PBEsol+U search for the lowest filling of the orbitals, 2 runs (10 atoms, 3×3×3 k-mesh, spin-polarised, light settings): 4 to 19 s each on 4 vCPUs (AMD EPYC).", "PBEsol+U relaxation (10 atoms, 98 k-points, spin-polarised, 6 steps): 25 s on 4 vCPUs (AMD EPYC).", "PBEsol+U single point with band energies (10 atoms, 432 k-points, bands at 93 k-points, spin-polarised): 13 s on 16 vCPUs (AMD EPYC).", "PBEsol+U single point with band energies, 2 runs (10 atoms, 432 k-points, spin-polarised): 19 s (bands at 15 k-points) and 22 s (bands at 31 k-points) on 4 vCPUs (AMD EPYC).", "PBEsol+U DFPT permittivity and Born charges with their ground state (10 atoms, 162 k-points, further k-points of its own for the field's response, spin-polarised): 30 s on 16 vCPUs (AMD EPYC).", "phono3py and FourPhonon, phonon Boltzmann transport with three-phonon scattering and randomly sampled four-phonon processes, after a fit of force constants to given forces (10 atoms, 1,089 three-phonon q-points): 4.8 min on 16 vCPUs (AMD EPYC).", "Together these used 21 vCPU-hours."]}}